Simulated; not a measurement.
{"formula": "La2CuSi2", "space_group": "C2/m", "property": "relaxed structure and formation energy", "method": {"name": "r²SCAN", "program": "dft", "known_error": "On alloys and other crystals with few anions or none in our tests, it missed measured formation enthalpies by 0.05 eV per atom and volumes by 1.5% on average. Its competing phases and elements may have used any of our builds. Put on one zero, their energies agreed within 0.13 meV per atom in nine of ten, but about one magnetic run in fifty ended in another state."}, "notes": ["A learned potential took the relaxation's first steps, and DFT finished it. No distortion of lower symmetry was looked for, except any that an order of spins or orbitals brings, so the crystal may be unstable against one.", "In our tests the cohesive energies of 22 transition metals missed by 0.4 eV per atom on average, and a compound carries its elements' errors in proportion.", "The states at the Fermi level are averaged over about 0.1 eV.", "A label such as La1 counts that element's sites, in the structure's order.", "The formation energy is relative to double hcp La, fcc Cu and diamond Si.", "Our list of phases has no other structure of this formula, so none was compared."], "values": {"formation_energy_eV_per_atom": -0.708, "energy_above_hull_meV_per_atom": 25, "cohesive_energy_eV_per_atom": 4.93, "band_gap_eV": 0.0, "states_at_fermi_level_per_eV_per_atom": 0.28, "unenhanced_sommerfeld_coefficient_mJ_per_K2_per_mol_of_atoms": 0.65, "density_g_per_cm3": 5.73, "volume_Å3_per_atom": 23.04, "magnetic_order": "antiferromagnetic", "kind_of_order_is_decided_in_this_method": true, "net_moment_μB_per_formula_unit": 0.0, "dimensions_of_bonding": 3, "is_polar": false, "nearest_neighbours_Å": {"Si–Si": 2.4, "Cu–Si": 2.43, "La–Si": 3.1, "La–Cu": 3.12}, "neighbours": {"La1": "6 Si (1 at 3.10, 4 at 3.13 and 1 at 3.38 Å), 2 Cu at 3.12 Å and 3 La (2 at 3.45 and 1 at 3.86 Å)", "La2": "4 Cu (1 at 3.17, 1 at 3.21 and 2 at 3.30 Å) and 7 Si at 3.19 to 3.33 Å", "Cu": "3 Si (2 at 2.43 and 1 at 2.45 Å) and 6 La at 3.12 to 3.30 Å", "Si1": "1 Si at 2.40 Å, 2 Cu at 2.43 Å and 6 La at 3.10 to 3.33 Å", "Si2": "1 Si at 2.44 Å, 1 Cu at 2.45 Å (Si–Si–Cu 115°) and 7 La (4 at 3.13, 2 at 3.24 and 1 at 3.38 Å)"}, "lowest_mixture_of_other_formulas": [{"formula": "La3Cu2Si4", "space_group": "C2/m", "share_of_atoms": 0.36, "formation_energy_eV_per_atom": -0.773, "structure_is_from": "Alexandria"}, {"formula": "LaCuSi", "space_group": "P6_3/mmc", "share_of_atoms": 0.36, "formation_energy_eV_per_atom": -0.669, "structure_is_from": "the Materials Project"}, {"formula": "La4Si3", "space_group": "I-43d", "share_of_atoms": 0.28, "formation_energy_eV_per_atom": -0.762, "structure_is_by_analogy": true}], "energy_above_that_mixture_meV_per_atom": 25}, "structure": {"cell": {"a": 11.263, "b": 4.281, "c": 10.833, "beta": 118.07}, "sites": [["La", "4i", 0.116, 0, 0.4136], ["La", "4i", 0.2867, 0, 0.8513], ["Cu", "4i", 0.451, 0, 0.187], ["Si", "4i", 0.0348, 0, 0.9111], ["Si", "4i", 0.4015, 0, 0.3843]], "relaxed_in": "r²SCAN", "before_relaxation": {"source": "a calculated one from the Alexandria database", "space_group": "C2/m", "cell": {"a": 11.173, "b": 4.275, "c": 10.874, "beta": 118.36}, "sites": [["La", "4i", 0.1158, 0, 0.413], ["La", "4i", 0.2853, 0, 0.8523], ["Cu", "4i", 0.449, 0, 0.1863], ["Si", "4i", 0.0333, 0, 0.9104], ["Si", "4i", 0.3984, 0, 0.3843]]}}, "notes_on_the_results": {"notes": ["The hull is built from a list of measured and predicted phases of these elements, in the same method. Most of those were relaxed by a learned potential and then loosely by DFT, which in a few left the potential's cell as it was. Unlike the crystal, the competing phases and elements weren't searched for opposed orders of spins that no one atom holds, which could lower some of them.", "The relaxed crystal is itself among the listed phases, one from Alexandria.", "Each spin is spread over several atoms or lies between them. The spin density's absolute value adds up to 0.58 μB per formula unit, and the moments within atomic spheres, without their signs, to 0.12. The state that counts as parallel spins has a net moment of 0.67 μB per formula unit. DFT often gives a metal weak moments that the real one lacks, so this one's may not be real.", "It has no gap, as the valence and conduction bands overlap, by at least 0.36 eV."]}, "run_times": {"relaxation_and_ground_state": ["The learned potential PET-MAD, first guess at the structure, which DFT may not use (10 atoms): 10 s on 4 vCPUs (AMD EPYC).", "r²SCAN single point, 21 runs: from 20 s (10 atoms, 48 k-points, spin-polarised) to 6.0 min (10 atoms, 480 k-points, spin-polarised) on 4 vCPUs, summing to 41 min.", "r²SCAN single point, 10 runs: from 13 s (10 atoms, 480 k-points) to 56 s (20 atoms, 120 k-points, spin-polarised, light settings) on 16 vCPUs (AMD EPYC), summing to 5.2 min.", "r²SCAN relaxation, 3 runs (10 atoms): from 23 s (200 k-points, 6 steps) to 2.1 min (480 k-points, spin-polarised, 5 steps) on 16 vCPUs, summing to 3.4 min.", "r²SCAN single point with band energies, 3 runs (10 atoms, 480 k-points, spin-polarised): from 4.1 min (bands at 45 k-points) to 9.8 min (bands at 283 k-points) on 4 vCPUs (Intel Xeon), summing to 18 min.", "Together these used 6.3 vCPU-hours."]}}